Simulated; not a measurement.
{"formula": "Fe4Ni15Zn", "space_group": "P4/mmm", "property": "orbital make-up of the electronic states", "method": {"name": "r²SCAN, with Löwdin's projections of the states", "program": "our DFT code", "known_error": "In our tests on 61 crystals, our DFT code and VASP agreed within 0.05 eV on a centre and 1 point on a share nine times in ten, but another choice of orbitals often changes a share by 10 to 60% of itself, and typically moves a centre by 0.1 eV, or by 0.3 for an early metal's d and 0.7 for a metal's p."}, "notes": ["Our DFT code projects the states on free atoms' orbitals, made orthogonal by Löwdin's method, and our own script averages over energy, so counts and shares are approximate.", "A shell's centre is the mean energy of the middle 80% of its filled states, over all its element's atoms, and its marks are the means around their 10% and 90% points. Its count includes its share of the bonds, so a formally empty shell has one too.", "In our tests against measurement (in arXiv:1505.05245 and arXiv:2007.11150), r²SCAN put the d states of Zn and Cd 1.6 to 3.2 eV too high.", "Energies are from the Fermi level, and states are counted down to −12 eV, or −17 for Zn 3d. A shell may have gaps between its marks, so its centre is a mean and needn't be a level. Weight in a distant band can pull a mark far out, and the centre too.", "Densities of states are of both spins, and are converged to about 5%, except beside narrow peaks and in dips. Those at the Fermi level are averaged over about 0.1 eV, so beside a steep edge they take in its tail.", "The rest of the states lies in shells that aren't named, such as most elements' outer s, or in no orbital, as between the atoms. Most metals' empty p shells aren't projected on, so their neighbours' counts and shares take in part of that weight.", "The remaining notes are on the crystal's structure and ground state.", "r²SCAN can give a metal moments that are too large, or that the real one lacks, and can choose the wrong order."], "values": {"filled_shells": {"Fe 3d": {"electrons_per_atom": 6.6, "centre_eV": -3.75, "lower_mark_eV": -5.5, "upper_mark_eV": -1.4}, "Ni 3d": {"electrons_per_atom": 8.8, "centre_eV": -2.37, "lower_mark_eV": -4.3, "upper_mark_eV": -1.0}, "Zn 3d": {"electrons_per_atom": 10.0, "centre_eV": -7.33, "lower_mark_eV": -7.5, "upper_mark_eV": -6.5}}, "states_at_the_fermi_level_per_eV_per_atom": 0.51, "mean_states_per_eV_per_atom_in_ranges_from_the_fermi_level": {"−1.5 to 0 eV": 1.37, "−0.3 to 0 eV": 0.48, "0 to 0.3 eV": 0.63, "0 to 1.5 eV": 0.86}, "shares_at_the_fermi_level_percent": {"Ni 3d": 73, "Fe 3d": 9, "the rest": 18}, "states_at_the_fermi_level_per_eV_per_atom_of_its_element": {"Fe 3d": 0.23, "Ni 3d": 0.49, "Zn 3d": 0.011}}, "structure": {"cell": {"a": 3.519, "c": 17.544}, "sites": [["Fe", "2g", 0, 0, 0.199], ["Fe", "2g", 0, 0, 0.3998], ["Ni", "1c", 0.5, 0.5, 0], ["Ni", "2e", 0, 0.5, 0.5], ["Ni", "2h", 0.5, 0.5, 0.2013], ["Ni", "2h", 0.5, 0.5, 0.4003], ["Ni", "4i", 0, 0.5, 0.102], ["Ni", "4i", 0, 0.5, 0.3004], ["Zn", "1a", 0, 0, 0]], "relaxed_in": "r²SCAN", "starting_structure": "a calculated one from the Alexandria database"}, "ground_state": {"method": "r²SCAN", "program": "our DFT code", "energy_above_hull_meV_per_atom": 0, "magnetic_order": "ferromagnetic"}, "notes_on_the_results": {"notes": ["Within 1.5 eV of the Fermi level the density of states, per eV and atom and averaged over about 0.1 eV, is highest (3.16) at −1.45 eV. Within 1.5 eV of the Fermi level it is lowest (0.47) at the upper end of that range."]}, "run_times": {"this_property": ["Our DFT code, r²SCAN single point with density of states (20 atoms, 300 k-points, 1,444-point k-mesh for the density of states, spin-polarised): 2.5 min on 16 vCPUs (Intel Xeon)."]}}